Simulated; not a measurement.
{"formula": "Y4AgAl", "space_group": "P4/mmm", "property": "relaxed structure and formation energy", "method": {"name": "r²SCAN", "program": "dft", "known_error": "On alloys and other crystals with few anions or none in our tests, it missed measured formation enthalpies by 0.05 eV per atom and volumes by 1.5% on average. Its competing phases and elements may have used any of our builds. Put on one zero, their energies agreed within 0.13 meV per atom in nine of ten, but about one magnetic run in fifty ended in another state."}, "notes": ["A learned potential took the relaxation's first steps, and DFT finished it. No distortion of lower symmetry was looked for, except any that an order of spins or orbitals brings, so the crystal may be unstable against one.", "The hull is built from a list of measured and predicted phases of these elements, in the same method. Most of those were relaxed by a learned potential and then loosely by DFT, which in a few left the potential's cell as it was.", "In our tests the cohesive energies of 22 transition metals missed by 0.4 eV per atom on average, and a compound carries its elements' errors in proportion.", "The states at the Fermi level are averaged over about 0.1 eV.", "A label such as Y1 counts that element's sites, in the structure's order.", "The formation energy is relative to hcp Y (ferromagnetic in r²SCAN, unlike the real metal; the moments lower that metal by about 40 meV per Y atom), fcc Ag and fcc Al.", "Our list of phases has no other structure of this formula, so none was compared.", "r²SCAN can give a metal moments that are too large, or that the real one lacks, and can choose the wrong order."], "caution": "Some of these results are doubtful; see the notes after them.", "structure": {"cell": {"a": 3.651, "c": 12.145}, "sites": [["Y", "2g", 0, 0, 0.3523], ["Y", "2h", 0.5, 0.5, 0.1483], ["Ag", "1a", 0, 0, 0], ["Al", "1d", 0.5, 0.5, 0.5]], "relaxed_in": "r²SCAN", "before_relaxation": {"source": "a calculated one from the Alexandria database", "space_group": "P4/mmm", "cell": {"a": 3.561, "c": 12.847}, "sites": [["Y", "2g", 0, 0, 0.3531], ["Y", "2h", 0.5, 0.5, 0.1478], ["Ag", "1a", 0, 0, 0], ["Al", "1d", 0.5, 0.5, 0.5]]}}, "values": {"formation_energy_eV_per_atom": -0.243, "energy_above_hull_meV_per_atom": 36, "cohesive_energy_eV_per_atom": 4.07, "band_gap_eV": 0.0, "states_at_fermi_level_per_eV_per_atom": 0.63, "unenhanced_sommerfeld_coefficient_mJ_per_K2_per_mol_of_atoms": 1.48, "density_g_per_cm3": 5.03, "volume_Å3_per_atom": 26.98, "magnetic_order": "antiferromagnetic", "kind_of_order_is_decided_in_this_method": false, "net_moment_μB_per_formula_unit": 0.0, "dimensions_of_bonding": 3, "is_polar": false, "nearest_neighbours_Å": {"Y–Al": 3.14, "Y–Ag": 3.15}, "neighbours": {"Y1": "4 Al at 3.14 Å and 9 Y (4 at 3.58, 1 at 3.59 and 4 at 3.65 Å)", "Y2": "4 Ag at 3.15 Å and 9 Y (4 at 3.58, 1 at 3.60 and 4 at 3.65 Å)", "Ag": "8 Y at 3.15 Å and 4 Ag at 3.65 Å", "Al": "8 Y at 3.14 Å [cube]"}, "shortest_distances_of_other_pairs_Å": {"Al–Al": 3.65}, "lowest_mixture_of_other_formulas": [{"formula": "Y2Ag", "space_group": "Pnma", "share_of_atoms": 0.5, "formation_energy_eV_per_atom": -0.221, "structure_is_by_analogy": true}, {"formula": "Y2Al", "space_group": "Pnma", "share_of_atoms": 0.5, "formation_energy_eV_per_atom": -0.336, "structure_is_from": "the Materials Project"}], "energy_above_that_mixture_meV_per_atom": 36}, "notes_on_the_results": {"notes": ["The magnetic order is undecided, since the lowest states are too close to rank with confidence."]}, "run_times": {"relaxation_and_ground_state": ["The learned potential PET-MAD, first guess at the structure, which DFT may not use (6 atoms): 10 s on 4 vCPUs (Intel Xeon).", "r²SCAN single point, 19 runs: from 7 s (6 atoms, 196 k-points, light settings) to 67 s (12 atoms, 100 k-points, spin-polarised, light settings) on 4 vCPUs, summing to 10 min.", "r²SCAN single point, 5 runs (12 atoms, spin-polarised): from 12 s to 20 s (both of those: 128 k-points, light settings) on 16 vCPUs (AMD EPYC), summing to 83 s.", "r²SCAN relaxation, 6 runs (spin-polarised): from 12 s (12 atoms, 128 k-points, 4 steps) to 59 s (12 atoms, 288 k-points, 3 steps) on 16 vCPUs (AMD EPYC), summing to 3.1 min.", "r²SCAN single point with band energies (12 atoms, 288 k-points, bands at 96 k-points, spin-polarised): 26 s on 16 vCPUs (AMD EPYC).", "Together these used 2.0 vCPU-hours."]}}